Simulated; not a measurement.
{"series": "The ions of TiCl₄₋ₙ(NHMe)ₙ, in the gas", "what_changes": "the number of Cl ligands that NHMe replaces, n", "about": "These values are gathered from the members' own records, and the series may have further members that aren't given here. A pair of members is compared in the methods that have both. The methods disagree on it if two put it in opposite orders, each by more than any stated margin, and it's otherwise too close to tell if one is within that margin. Signs are counted likewise. A percentage is null where the mean size is within the margin. Agreement between methods doesn't show that they're right.", "quantities": [{"quantity": "the vertical ionisation energy, in eV", "methods_and_checks": ["Single points in PySCF, in a triple-zeta basis with diffuse functions (quadruple zeta for CCSD(T)), on ωB97X-D3(BJ) structures, with a shared spin–orbit shift and, unless the value is vertical, zero-point energy. A member may never have been made. The check that follows covers only the members that are marked as within it. On 24 measured vertical ionisation energies of transition metals' compounds (d⁰ and d¹⁰ halides and oxides, metallocenes and two carbonyls), ωB97M-V is off by a mean of 0.22 eV (2.3%), which passes the limit of 5% that was set beforehand, as do its trends."], "members": [{"member": "TiCl4", "note": "It's within the check.", "ωB97M-V": 11.83, "PBE0-D3(BJ)": 11.47, "r²SCAN-D4": 11.17, "B2GP-PLYP-D3(BJ)": 11.67, "CCSD(T)": 11.81}, {"member": "TiCl3(NHMe)", "ωB97M-V": 9.88, "PBE0-D3(BJ)": 9.67, "r²SCAN-D4": 9.5, "B2GP-PLYP-D3(BJ)": 9.86, "CCSD(T)": 9.97}, {"member": "Ti(NHMe)4", "ωB97M-V": 8.02, "PBE0-D3(BJ)": 7.64, "r²SCAN-D4": 7.35, "B2GP-PLYP-D3(BJ)": 7.94}], "agreement": {"margin": 0.05, "all methods": {"on_each_member's_sign": {"agree": 3, "disagree": 0}, "on_each_pair's_order": {"agree": 3, "disagree": 0}}, "PBE0-D3(BJ) against ωB97M-V": {"on_each_member's_sign": {"agree": 3, "disagree": 0}, "on_each_pair's_order": {"agree": 3, "disagree": 0}, "mean_difference": -0.317, "mean_absolute_difference_as_percent_of_the_mean_size": 3.2, "mean_absolute_difference_in_changes_between_members_as_percent_of_their_mean_size": 4.5}, "r²SCAN-D4 against ωB97M-V": {"on_each_member's_sign": {"agree": 3, "disagree": 0}, "on_each_pair's_order": {"agree": 3, "disagree": 0}, "mean_difference": -0.57, "mean_absolute_difference_as_percent_of_the_mean_size": 5.8, "mean_absolute_difference_in_changes_between_members_as_percent_of_their_mean_size": 7.6}, "B2GP-PLYP-D3(BJ) against ωB97M-V": {"on_each_member's_sign": {"agree": 3, "disagree": 0}, "on_each_pair's_order": {"agree": 3, "disagree": 0}, "mean_difference": -0.0867, "mean_absolute_difference_as_percent_of_the_mean_size": 0.9, "mean_absolute_difference_in_changes_between_members_as_percent_of_their_mean_size": 3.7}, "CCSD(T) against ωB97M-V": {"on_each_member's_sign": {"agree": 2, "disagree": 0}, "on_each_pair's_order": {"agree": 1, "disagree": 0}, "mean_difference": 0.035, "mean_absolute_difference_as_percent_of_the_mean_size": 0.5, "mean_absolute_difference_in_changes_between_members_as_percent_of_their_mean_size": 5.6}}}, {"quantity": "the adiabatic ionisation energy, in eV", "methods_and_checks": ["Single points in PySCF, in a triple-zeta basis with diffuse functions (quadruple zeta for CCSD(T)), on ωB97X-D3(BJ) structures, with a shared spin–orbit shift and, unless the value is vertical, zero-point energy. A member may never have been made. Each ion has the lowest form that any start reached. Other isomers weren't searched for, and may lie lower. The check that follows covers only the members that are marked as within it. On 23 measured adiabatic ionisation energies of transition metals' compounds (small oxides, carbonyls, Cp compounds and three monofluorides), ωB97M-V is off by a mean of 0.22 eV (2.9%), which passes the limit of 5% that was set beforehand, as do its trends."], "members": [{"member": "TiCl4", "ωB97M-V": 11.32, "PBE0-D3(BJ)": 11.15, "r²SCAN-D4": 11.11, "B2GP-PLYP-D3(BJ)": 11.29, "CCSD(T)": 11.39}, {"member": "TiCl3(NHMe)", "note": "In ωB97M-V the form found of TiCl3(NHMe)⁺ lies 0.19 eV above TiCl3 and NHMe⁺ (rearranged), so it's at best metastable, and a loose complex of those would be lower.", "ωB97M-V": 9.18, "PBE0-D3(BJ)": 9.04, "r²SCAN-D4": 8.94, "B2GP-PLYP-D3(BJ)": 9.16, "CCSD(T)": 9.27}, {"member": "Ti(NHMe)4", "ωB97M-V": 7.24, "PBE0-D3(BJ)": 7.02, "r²SCAN-D4": 6.88, "B2GP-PLYP-D3(BJ)": 7.13}], "agreement": {"margin": 0.05, "all methods": {"on_each_member's_sign": {"agree": 3, "disagree": 0}, "on_each_pair's_order": {"agree": 3, "disagree": 0}}, "PBE0-D3(BJ) against ωB97M-V": {"on_each_member's_sign": {"agree": 3, "disagree": 0}, "on_each_pair's_order": {"agree": 3, "disagree": 0}, "mean_difference": -0.177, "mean_absolute_difference_as_percent_of_the_mean_size": 1.9, "mean_absolute_difference_in_changes_between_members_as_percent_of_their_mean_size": 2.0}, "r²SCAN-D4 against ωB97M-V": {"on_each_member's_sign": {"agree": 3, "disagree": 0}, "on_each_pair's_order": {"agree": 3, "disagree": 0}, "mean_difference": -0.27, "mean_absolute_difference_as_percent_of_the_mean_size": 2.9, "mean_absolute_difference_in_changes_between_members_as_percent_of_their_mean_size": 3.7}, "B2GP-PLYP-D3(BJ) against ωB97M-V": {"on_each_member's_sign": {"agree": 3, "disagree": 0}, "on_each_pair's_order": {"agree": 3, "disagree": 0}, "mean_difference": -0.0533, "mean_absolute_difference_as_percent_of_the_mean_size": 0.6, "mean_absolute_difference_in_changes_between_members_as_percent_of_their_mean_size": 2.2}, "CCSD(T) against ωB97M-V": {"on_each_member's_sign": {"agree": 2, "disagree": 0}, "on_each_pair's_order": {"agree": 1, "disagree": 0}, "mean_difference": 0.08, "mean_absolute_difference_as_percent_of_the_mean_size": 0.8, "mean_absolute_difference_in_changes_between_members_as_percent_of_their_mean_size": 0.9}}}, {"quantity": "the adiabatic electron affinity, in eV", "methods_and_checks": ["Single points in PySCF, in a triple-zeta basis with diffuse functions (quadruple zeta for CCSD(T)), on ωB97X-D3(BJ) structures, with a shared spin–orbit shift and, unless the value is vertical, zero-point energy. A member may never have been made. Each ion has the lowest form that any start reached. Other isomers weren't searched for, and may lie lower. The check that follows covers only the members that are marked as within it. On 36 measured adiabatic electron affinities of transition metals' compounds (mostly oxides and carbonyls, with only two halides), ωB97M-V is off by a mean of 0.20 eV (9.8%), which passes the limit of 12% that was set beforehand, as do its trends."], "members": [{"member": "TiCl4", "note": "ωB97M-V is 0.38 eV from CCSD(T) for this value, so the main value is unsure. CCSD(T) is unsure, since its triples move it by 0.69 eV for this value.", "ωB97M-V": 3.11, "PBE0-D3(BJ)": 2.84, "r²SCAN-D4": 2.45, "B2GP-PLYP-D3(BJ)": 2.64, "CCSD(T)": 2.73}, {"member": "TiCl3(NHMe)", "ωB97M-V": 2.36, "PBE0-D3(BJ)": 2.13, "r²SCAN-D4": 1.78, "B2GP-PLYP-D3(BJ)": 1.93, "CCSD(T)": 2.01}, {"member": "Ti(NHMe)4", "ωB97M-V": 0.33, "PBE0-D3(BJ)": 0.16, "r²SCAN-D4": 0.01, "B2GP-PLYP-D3(BJ)": -0.01}], "agreement": {"margin": 0.05, "all methods": {"on_each_member's_sign": {"agree": 2, "disagree": 0, "too_close_to_tell": 1}, "on_each_pair's_order": {"agree": 3, "disagree": 0}}, "PBE0-D3(BJ) against ωB97M-V": {"on_each_member's_sign": {"agree": 3, "disagree": 0}, "on_each_pair's_order": {"agree": 3, "disagree": 0}, "mean_difference": -0.223, "mean_absolute_difference_as_percent_of_the_mean_size": 11.6, "mean_absolute_difference_in_changes_between_members_as_percent_of_their_mean_size": 3.6}, "r²SCAN-D4 against ωB97M-V": {"on_each_member's_sign": {"agree": 2, "disagree": 0, "too_close_to_tell": 1}, "on_each_pair's_order": {"agree": 3, "disagree": 0}, "mean_difference": -0.52, "mean_absolute_difference_as_percent_of_the_mean_size": 26.9, "mean_absolute_difference_in_changes_between_members_as_percent_of_their_mean_size": 12.2}, "B2GP-PLYP-D3(BJ) against ωB97M-V": {"on_each_member's_sign": {"agree": 2, "disagree": 0, "too_close_to_tell": 1}, "on_each_pair's_order": {"agree": 3, "disagree": 0}, "mean_difference": -0.413, "mean_absolute_difference_as_percent_of_the_mean_size": 21.4, "mean_absolute_difference_in_changes_between_members_as_percent_of_their_mean_size": 4.7}, "CCSD(T) against ωB97M-V": {"on_each_member's_sign": {"agree": 2, "disagree": 0}, "on_each_pair's_order": {"agree": 1, "disagree": 0}, "mean_difference": -0.365, "mean_absolute_difference_as_percent_of_the_mean_size": 13.3, "mean_absolute_difference_in_changes_between_members_as_percent_of_their_mean_size": 4.0}}}, {"quantity": "the peak of the total cross section for ionisation by electrons, in Å²", "methods_and_checks": ["The binary-encounter-Bethe (BEB) model, on PySCF's Hartree–Fock orbitals with its threshold moved to DFT's ionisation energy, or on G₀W₀'s levels from ωB97X-D3(BJ). Both have core potentials beyond Ne. On 1 measured peak cross section of a transition metal's compound, BEB on Hartree–Fock's levels is off by 0.30 Å² (2.0%), but that is too few to judge."], "members": [{"member": "TiCl4", "BEB on Hartree–Fock's levels": 14.7, "BEB on G₀W₀'s levels": 16.5}, {"member": "TiCl3(NHMe)", "BEB on Hartree–Fock's levels": 16.7, "BEB on G₀W₀'s levels": 19.1}, {"member": "Ti(NHMe)4", "BEB on Hartree–Fock's levels": 25.0, "BEB on G₀W₀'s levels": 28.5}], "agreement": {"BEB on G₀W₀'s levels against BEB on Hartree–Fock's levels": {"on_each_member's_sign": {"agree": 3, "disagree": 0}, "on_each_pair's_order": {"agree": 3, "disagree": 0}, "mean_difference": 2.57, "mean_absolute_difference_as_percent_of_the_mean_size": 13.7, "mean_absolute_difference_in_changes_between_members_as_percent_of_their_mean_size": 16.5}}}, {"quantity": "the mean static electronic polarisability, in Å³", "methods_and_checks": ["ωB97M-V without its VV10 term, in PySCF, with all electrons in x2c-TZVPPall and diffuse functions. The polarisability is the electronic part alone, from the dipole in small static fields. The check that follows covers only the members that are marked as within it. On 16 measured polarisabilities (of hydrides, halides, three metallocenes and OsO4), ωB97M-V is off by a mean of 0.31 Å³ (3.6%), which passes the limit of 6% that was set beforehand, as do its trends."], "members": [{"member": "TiCl4", "ωB97M-V": 13.9}, {"member": "TiCl3(NHMe)", "ωB97M-V": 15.2}, {"member": "Ti(NHMe)4", "ωB97M-V": 19.3}]}]}